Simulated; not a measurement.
{"material": "amorphous SiO₂/largely crystalline HfO₂ with an oxide layer of 75% Ga and 25% La", "family": "dipole layers between amorphous silica and largely crystalline hafnia", "design": {"dopant": "Ga", "codopant": "La", "share": 25}, "added_cations_1e14_per_cm2": {"Ga": 5.44, "La": 1.81}, "method": "Learned potentials made this structure. NEP89 quenched the two films, and PET-MAD relaxed them, and then, with every mass set to 25 u, melted the middle of the stack at 5000 K, held it at 3200 K for 4.5 ps, cooled it to 1400 K in 9 ps and then to 100 K, and relaxed it. r²SCAN at 500 eV (PAW, Γ point, dipole correction) then relaxed it for up to 12 steps, towards 0.12 eV/Å. Atoms tagged 0 stayed where the potentials put them, and those tagged 2 moved as one body. The undoped stacks' and crystalline oxides' values were calculated beforehand in the DFT code, with the same PAW files. A threshold shift is the vacuum step of a blank, which is the same stack with a layer of HfO₂, less this stack's.", "check_against_measurements": "This method missed its check: for six elements, differences between mean shifts were 0.32 V off, where 0.25 was allowed and predicting no change gives 0.44. That supports a large change's direction, and not its size. The other quantities are unchecked. No measured shift was compared for Ga.", "limits": "There is no silicon channel, gate metal or fixed charge, and the layer was put at the interface by hand. The potentials have no explicit long-range electrostatics. PET-MAD's energies favour large dipoles more than r²SCAN's do, so it probably exaggerates differences between layers. The slab's free faces can set its gap. The melt's height is fixed by an assumed volume for each oxide, which the added thickness mostly repeats.", "note": "This is one small glass. Its step scatters from glass to glass by 0.6 to 1.2 V, depending on the layer, so only the mean of many is a prediction. A state's shares are as the DFT code divides it among the atoms, and another division would give other shares.", "zero_of_the_shifts": "The blank only adds HfO₂ to HfO₂, which should shift nothing, yet its vacuum step lies 0.26 ± 0.05 V from that of the stack with no layer, for an unknown cause. So the zero of these shifts is unsure by about that much, and those from the blank were mostly more negative than the measured ones. This layer's mean shift is negative from the blank and positive from the stack with no layer, so the calculation doesn't show which way it moves a threshold.", "threshold_shift_of_all_cells_V": {"mean": -0.151, "standard_error": 0.07, "cells": 128, "mean_from_the_stack_with_no_layer": 0.114}, "r2SCAN": {"vacuum_step_hafnia_less_silica_eV": 0.162, "slab_gap_eV": 3.434, "highest_filled_state_shares": {"O": 0.94, "Si": 0.01, "Hf": 0.06, "Ga": 0.0, "La": 0.0}, "lowest_empty_state_shares": {"O": 0.57, "Si": 0.08, "Hf": 0.05, "Ga": 0.08, "La": 0.22}, "threshold_shift_V": -1.527, "largest_force_left_eV_per_angstrom": 0.114, "dopants": {"Ga": {"effective_coordination_number": 3.97, "oxygen_bond_angstrom": 1.865, "share_of_its_oxygens_on_Si": 0.35, "share_of_its_oxygens_on_Hf": 0.6}, "La": {"effective_coordination_number": 3.38, "oxygen_bond_angstrom": 2.307, "share_of_its_oxygens_on_Si": 0.88, "share_of_its_oxygens_on_Hf": 0.25}}, "Si_O_Si_bridges": 40, "oxygens_on_one_Si": 16, "O_O_bonds": 0}, "structure_from_the_learned_potentials": {"cell_angstrom": [10.5, 10.5, 29.0], "elements": "O O O O O Si Si O Si Si Si Si O O O O O O Si O O O Si O Si Si O Si Si O O O O O O Si O O O O Si O O O O Si Si Si O O O Si Si Si O O O O O O O Si O O O Si O O Si Si O O Hf O O O Hf Hf O O O O Hf O O Hf O O Hf O Hf O O O Hf O O O O O Hf Hf O O O O O O O Hf O O O O O O O Hf Hf Hf Hf O O O O O Hf O O Hf Hf O O Hf Hf O O Hf Hf O Hf Hf O O O O O O O Ga Ga O Ga O Ga O O Ga Ga La O La O O", "tags": "00011101110100101100001110110011101000110001010010101100001001111000111112211211212111211122221112222112222221121112112221112222221211211211122111111111111111111111", "positions_angstrom": [[0.65, 7.372, 8.746], [7.923, 1.244, 8.975], [8.606, 9.774, 5.962], [10.31, 3.332, 12.825], [2.603, 0.038, 11.344], [7.433, 7.165, 10.078], [7.054, 9.508, 6.404], [6.179, 8.078, 10.411], [8.072, 2.851, 9.344], [3.542, 5.554, 14.751], [3.577, 5.791, 7.337], [2.396, 7.328, 12.565], [9.646, 9.429, 8.269], [1.666, 3.479, 5.41], [8.911, 7.876, 10.302], [0.365, 2.667, 7.508], [7.526, 1.692, 12.173], [2.317, 6.698, 11.022], [6.63, 6.561, 7.14], [2.725, 1.775, 7.031], [2.504, 6.864, 6.738], [7.392, 6.573, 8.584], [3.818, 3.478, 12.584], [0.497, 1.6, 11.129], [7.465, 5.715, 12.602], [6.426, 0.661, 8.712], [5.462, 0.394, 9.952], [0.122, 3.181, 11.197], [10.016, 9.482, 6.701], [9.395, 3.806, 5.637], [9.323, 3.292, 10.261], [1.178, 4.262, 10.587], [6.582, 1.475, 14.629], [0.58, 0.2, 6.518], [6.934, 4.199, 12.8], [1.262, 1.297, 7.521], [8.175, 3.65, 7.95], [7.003, 2.709, 5.711], [6.759, 3.238, 10.228], [4.187, 4.296, 13.953], [0.353, 3.848, 6.361], [1.536, 0.612, 8.95], [5.041, 6.431, 7.428], [5.066, 2.539, 12.176], [3.737, 4.37, 6.591], [2.045, 5.266, 17.58], [5.783, 1.675, 6.02], [3.136, 2.977, 6.026], [9.013, 5.822, 13.072], [4.432, 2.27, 5.293], [3.86, 8.108, 12.522], [7.929, 3.869, 6.363], [2.505, 5.203, 10.372], [1.244, 0.322, 10.519], [6.676, 9.743, 7.977], [6.801, 7.912, 6.235], [5.627, 1.62, 7.654], [6.175, 0.134, 5.578], [2.855, 5.174, 16.144], [0.434, 5.36, 6.978], [0.163, 8.031, 6.285], [10.153, 8.479, 9.466], [0.39, 9.441, 10.54], [7.448, 5.862, 10.996], [2.492, 6.162, 13.685], [0.928, 6.899, 7.191], [2.892, 5.455, 8.768], [7.207, 5.324, 6.253], [6.575, 2.951, 11.818], [7.413, 0.712, 13.463], [3.634, 4.485, 11.288], [1.104, 8.175, 12.899], [5.446, 8.454, 13.808], [1.63, 0.118, 21.694], [10.374, 8.223, 23.704], [9.972, 2.991, 15.329], [5.023, 0.766, 15.6], [3.378, 1.535, 22.178], [5.749, 9.307, 15.594], [10.289, 1.384, 20.012], [6.879, 0.165, 23.649], [7.489, 5.387, 15.66], [10.376, 6.783, 22.181], [3.034, 4.308, 18.572], [4.735, 6.634, 15.116], [8.512, 5.556, 19.56], [5.126, 7.898, 21.891], [4.093, 9.382, 19.194], [1.445, 0.226, 19.514], [3.993, 6.476, 19.836], [5.127, 9.371, 23.279], [8.638, 5.369, 21.695], [3.377, 0.166, 23.651], [8.624, 7.895, 21.893], [10.213, 2.731, 17.408], [3.243, 1.27, 19.941], [5.747, 4.816, 17.797], [6.873, 8.224, 23.707], [5.126, 2.649, 21.887], [6.878, 5.414, 23.65], [5.127, 4.121, 23.278], [7.071, 2.783, 18.456], [4.095, 10.412, 13.989], [10.38, 5.414, 23.654], [3.377, 5.416, 23.652], [3.378, 8.225, 23.705], [8.638, 0.118, 21.695], [1.629, 5.368, 21.695], [10.379, 0.163, 23.652], [7.178, 9.204, 17.128], [8.601, 1.473, 17.908], [8.627, 2.646, 21.892], [6.779, 9.438, 19.316], [9.028, 9.347, 17.934], [1.416, 9.431, 18.103], [1.626, 7.896, 21.894], [2.588, 2.508, 12.863], [5.32, 7.87, 19.378], [3.375, 6.786, 22.18], [6.874, 6.785, 22.181], [1.627, 9.371, 23.28], [1.401, 1.776, 18.008], [4.989, 2.587, 18.867], [6.878, 6.682, 20.075], [5.132, 0.122, 21.694], [10.379, 2.974, 23.702], [8.627, 9.37, 23.28], [6.875, 2.975, 23.704], [1.63, 2.646, 21.89], [1.629, 4.12, 23.279], [8.758, 0.048, 19.567], [3.379, 2.974, 23.704], [10.361, 9.335, 20.091], [0.12, 7.968, 18.592], [6.876, 1.536, 22.179], [8.776, 3.953, 18.29], [6.893, 4.068, 19.972], [8.63, 4.12, 23.279], [5.164, 0.506, 19.469], [7.031, 1.396, 20.018], [4.917, 4.658, 19.62], [10.378, 1.533, 22.178], [5.128, 5.371, 21.693], [10.182, 6.582, 20.097], [0.728, 4.369, 17.448], [6.69, 6.985, 13.24], [8.312, 8.265, 15.61], [1.072, 0.444, 14.004], [10.357, 6.114, 15.221], [10.331, 1.715, 13.983], [9.896, 4.642, 14.248], [8.99, 6.724, 17.933], [2.649, 0.682, 13.163], [3.759, 1.97, 16.424], [5.979, 5.994, 16.42], [6.06, 7.552, 17.52], [6.837, 9.732, 13.074], [8.823, 6.511, 16.139], [3.156, 2.494, 18.053], [9.51, 8.406, 13.602], [6.026, 0.567, 17.468], [4.286, 9.092, 10.222], [1.661, 6.733, 18.023], [8.958, 0.442, 13.904]]}, "structure_after_r2SCAN": {"cell_angstrom": [10.5, 10.5, 29.0], "elements": "O O O O O Si Si O Si Si Si Si O O O O O O Si O O O Si O Si Si O Si Si O O O O O O Si O O O O Si O O O O Si Si Si O O O Si Si Si O O O O O O O Si O O O Si O O Si Si O O Hf O O O Hf Hf O O O O Hf O O Hf O O Hf O Hf O O O Hf O O O O O Hf Hf O O O O O O O Hf O O O O O O O Hf Hf Hf Hf O O O O O Hf O O Hf Hf O O Hf Hf O O Hf Hf O Hf Hf O O O O O O O Ga Ga O Ga O Ga O O Ga Ga La O La O O", "tags": "00011101110100101100001110110011101000110001010010101100001001111000111112211211212111211122221112222112222221121112112221112222221211211211122111111111111111111111", "positions_angstrom": [[0.65, 7.372, 8.746], [7.923, 1.244, 8.975], [8.606, 9.774, 5.962], [10.433, 3.249, 12.778], [2.696, -0.034, 11.292], [7.494, 7.101, 10.101], [7.054, 9.508, 6.404], [6.25, 8.001, 10.501], [8.113, 2.841, 9.336], [3.835, 5.46, 14.694], [3.577, 5.791, 7.337], [2.585, 7.235, 12.581], [9.646, 9.429, 8.269], [1.666, 3.479, 5.41], [8.944, 7.87, 10.311], [0.365, 2.667, 7.508], [7.684, 1.638, 12.041], [2.444, 6.596, 11.048], [6.63, 6.561, 7.14], [2.725, 1.775, 7.031], [2.504, 6.864, 6.738], [7.392, 6.573, 8.584], [3.958, 3.372, 12.513], [0.57, 1.542, 11.133], [7.718, 5.624, 12.573], [6.426, 0.661, 8.712], [5.477, 0.368, 9.95], [0.193, 3.122, 11.157], [10.016, 9.482, 6.701], [9.395, 3.806, 5.637], [9.407, 3.23, 10.207], [1.247, 4.198, 10.544], [6.824, 1.397, 14.511], [0.58, 0.2, 6.518], [7.12, 4.13, 12.785], [1.262, 1.297, 7.521], [8.175, 3.65, 7.95], [7.003, 2.709, 5.711], [6.818, 3.26, 10.213], [4.392, 4.213, 13.83], [0.353, 3.848, 6.361], [1.536, 0.612, 8.95], [5.041, 6.431, 7.428], [5.218, 2.446, 12.129], [3.737, 4.37, 6.591], [2.469, 5.07, 17.543], [5.783, 1.675, 6.02], [3.136, 2.977, 6.026], [9.282, 5.715, 12.958], [4.432, 2.27, 5.293], [4.04, 8.011, 12.483], [7.929, 3.869, 6.363], [2.582, 5.122, 10.367], [1.317, 0.277, 10.52], [6.676, 9.743, 7.977], [6.801, 7.912, 6.235], [5.627, 1.62, 7.654], [6.175, 0.134, 5.578], [3.29, 5.012, 16.115], [0.434, 5.36, 6.978], [0.163, 8.031, 6.285], [10.166, 8.483, 9.464], [0.427, 9.414, 10.546], [7.617, 5.768, 10.959], [2.721, 6.101, 13.716], [0.928, 6.899, 7.191], [2.892, 5.455, 8.768], [7.207, 5.324, 6.253], [6.712, 2.908, 11.798], [7.622, 0.643, 13.323], [3.732, 4.349, 11.199], [1.313, 8.117, 12.868], [5.688, 8.356, 13.715], [2.079, -0.074, 21.53], [10.823, 8.031, 23.54], [10.268, 2.859, 15.272], [5.321, 0.626, 15.515], [3.826, 1.343, 22.013], [6.049, 9.173, 15.484], [10.725, 1.189, 19.841], [7.328, -0.027, 23.485], [7.839, 5.312, 15.432], [10.824, 6.591, 22.016], [3.458, 4.124, 18.535], [5.061, 6.524, 14.985], [8.932, 5.357, 19.403], [5.575, 7.706, 21.726], [4.492, 9.232, 19.074], [1.889, -0.007, 19.338], [4.426, 6.303, 19.688], [5.576, 9.179, 23.115], [9.087, 5.177, 21.53], [3.826, -0.027, 23.486], [9.072, 7.703, 21.728], [10.635, 2.531, 17.308], [3.665, 1.128, 19.774], [6.185, 4.664, 17.64], [7.322, 8.032, 23.543], [5.575, 2.457, 21.723], [7.327, 5.222, 23.485], [5.576, 3.928, 23.114], [7.506, 2.575, 18.301], [4.334, 10.315, 13.898], [10.828, 5.222, 23.49], [3.826, 5.224, 23.488], [3.826, 8.033, 23.541], [9.087, -0.074, 21.53], [2.078, 5.176, 21.531], [10.828, -0.029, 23.488], [7.547, 9.085, 17.002], [9.024, 1.247, 17.745], [9.076, 2.454, 21.728], [7.17, 9.282, 19.158], [9.399, 9.122, 17.808], [1.821, 9.228, 17.903], [2.075, 7.704, 21.73], [2.741, 2.398, 12.826], [5.724, 7.704, 19.247], [3.824, 6.594, 22.015], [7.323, 6.593, 22.016], [2.076, 9.178, 23.116], [1.818, 1.552, 17.879], [5.442, 2.428, 18.75], [7.294, 6.494, 19.904], [5.58, -0.07, 21.53], [10.828, 2.782, 23.537], [9.076, 9.177, 23.115], [7.324, 2.783, 23.539], [2.078, 2.454, 21.726], [2.078, 3.928, 23.115], [9.202, -0.143, 19.42], [3.828, 2.782, 23.54], [10.816, 9.138, 19.93], [0.525, 7.768, 18.437], [7.325, 1.344, 22.014], [9.193, 3.747, 18.136], [7.341, 3.876, 19.82], [9.079, 3.928, 23.115], [5.598, 0.345, 19.335], [7.483, 1.207, 19.866], [5.388, 4.486, 19.482], [10.827, 1.341, 22.014], [5.577, 5.179, 21.529], [10.602, 6.385, 19.932], [1.172, 4.153, 17.38], [7.011, 6.955, 13.167], [8.646, 8.162, 15.463], [1.268, 0.324, 13.954], [10.694, 5.946, 15.135], [10.553, 1.617, 13.904], [10.11, 4.529, 14.195], [9.382, 6.524, 17.783], [2.85, 0.573, 13.144], [4.122, 1.832, 16.38], [6.336, 5.854, 16.273], [6.451, 7.408, 17.369], [7.051, 9.664, 12.954], [9.168, 6.419, 15.998], [3.544, 2.311, 18.038], [9.683, 8.388, 13.417], [6.441, 0.444, 17.324], [4.364, 9.017, 10.212], [2.091, 6.543, 17.953], [9.173, 0.377, 13.728]]}, "run_times": ["melt and quench of 2 cells with the learned potential PET-MAD, 64 runs (164 atoms): 2,254 to 5,695 s each on 4 vCPUs (AMD EPYC, Intel Xeon).", "r²SCAN relaxation, 128 runs (164 atoms): 129 to 1,368 s each on 16 vCPUs (AMD EPYC, Intel Xeon).", "HSE06 single point, 4 runs (164 atoms): 398 to 776 s each on 16 vCPUs (AMD EPYC)."]}